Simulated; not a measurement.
{"case": "Ti in place of Ni at the interface of NiSi₀.₅Ge₀.₅(10-1) on Si₀.₅Ge₀.₅(111)", "method": "The results below are calculated by density functional theory, and not measured. Each follows the name of its functional. The learned potential PET-MAD relaxed 56 starting structures. From its lowest and undistorted sites, r²SCAN in our DFT code (PAW, 500 eV, Gaussian smearing of 0.1 eV) relaxed 11 to 0.02 eV/Å on a shifted 3×3 k-mesh, and gave the listed sites' values on 6×5. The slab has a dipole correction. Its two ends are held, at the distance that PET-MAD's relaxation or else the clean cell gave, unless r²SCAN's stress across it was over 0.3 GPa and so reset that. HSE06, also in our DFT code, ran on the whole cell at r²SCAN's structures. Its value is its difference from r²SCAN on 3×3, added to r²SCAN's. Taking that on 2×2 instead moves the energies and shifts that are given by up to 0.03 eV. For 3 of HSE06's sites our DFT code warned that a state with a gap or unpaired electrons might lie lower, which wasn't pursued. Band edges are the bulk crystal's in the same functional, placed in the cell by the potential at its atoms. For the lower density, only each region's lowest site, and any undistorted rival of a distorted one, were relaxed again by r²SCAN in a wider cell, with spin where they had it and values on 3×3. The meshes leave a change of under about 0.03 eV between the densities unresolved. A site has spin only where a moment is given. Nothing has spin–orbit coupling.", "check_against_measurements": "This method failed its check against measurements: r²SCAN missed 14 segregation and partition energies at silicides and germanides by 0.46 eV (root mean square), against 0.28 eV for guessing zero, though nearly all of those rest on one study each and about half weren't at equilibrium. Its shifts at the lowest site missed 22 measured changes in the effective barrier, mostly at unknown densities of dopant, by 0.26 eV, against 0.29 eV for guessing no change, and had the right sign for only 11 of the 15 that were 0.1 eV or more. No measurement tested the segregation energy from the semiconductor's interior, which site is lowest, the barriers themselves, or any value in HSE06 or at the lower density.", "numerical_checks": "In 24 cases at contacts, r²SCAN single points in VASP came within 0.08 eV of our DFT code's for one segregation energy each and any shift, and a finer k-mesh moved those by up to 0.04 eV. A longer search found no lower site for that energy but for a form of Se in Si that only a dense sheet can take. A slab thinner by a fifth moved four dopants' energies at one contact by up to 0.07 eV from the semiconductor's interior and 0.13 eV from the metal's.", "limits": "This is one ordered interface at 0 K, with one dopant atom in each cell. It has no steps, dislocations, vacancies, clusters or second phases, which can dominate a real sample, and nothing tests whether so much of the dopant would dissolve.", "interface": "Calculated figures here are r²SCAN's, unless another method is named. NiSi₀.₅Ge₀.₅ (MnP type, with a = 5.21, b = 3.38 and c = 5.72 Å before straining) is laid with its (10-1) face on Si₀.₅Ge₀.₅(111), and its [1 0 1] direction along the semiconductor's [0 −1 1]. The semiconductor has r²SCAN's own lattice, and the contact is strained to fit it, by +1.4% along that direction and +0.5% across it. That leaves it under a mean tension of 2.2 GPa, which a relaxed film lacks. That stress lowers a dopant's energy inside the contact by about 0.07 eV for each 5 Å³ that it adds, and does the opposite for one that shrinks the crystal. This orientation was picked because it fits a small cell, and needn't be the one in which a real film grows. The SiGe is an ordered stand-in for the random alloy, in which every atom has two Si and two Ge neighbours. The contact's Si and Ge are ordered too. The Si₀.₅Ge₀.₅ ends in a plane of 2 Ge and 2 Si. The next plane has 2 Si and 2 Ge, and the one over it 4 Ni and 2 Ge. At the interface, 2 Si and 1 Ge lie off the contact's own sites, and are counted with it. The bonds from the semiconductor to the contact, up to 1.2 times the sum of the covalent radii, are 2 Ge–Ge of 2.40 to 2.42 Å and 2 Si–Si of 2.38 to 2.44 Å. The slab has 30 Å of the semiconductor under 16 Å of the contact. The contact's far face is held on the strained crystal's sites, and is bare. Hydrogen closes every bond of the semiconductor's far face. The learned potential PET-MAD searched over where each crystal ends and how the two lie, with single atoms of Ni and Si added or removed, and r²SCAN relaxed 10 of its lowest structures. The lowest of those was taken. Short anneals with that potential then found no lower arrangement of the same atoms. The search may have missed a lower structure, and kept only abrupt ones, so any mixing or further reaction of the two crystals is left out. The structure wasn't compared with a measured one.", "definitions": "The segregation energy is that of the cell with Ti on the lowest site found at the interface, less that with it on the lowest found in one side's interior, both in place of Ni. It is negative where the dopant prefers the interface, which reaches from about 3.2 Å under the boundary to 3.6 Å over it. The boundary is the height at which Si₀.₅Ge₀.₅, below, meets NiSi₀.₅Ge₀.₅. The energies in sites count from that lowest site at the interface. Every cell is neutral and has one dopant, so in an interior too the dopants form a sheet. Its carriers can pass to the other side, 1 to 2 nm away, so that reference isn't a bulk crystal's at a set Fermi level. The shift is the doped cell's barrier for electrons less the clean cell's, from the electrostatic potential at the deep atoms of each side, so that it includes any band bending in the first 1 to 2 nm. The barrier for holes changes by as much the other way. A barrier lies between the Fermi level and a band edge of bulk Si₀.₅Ge₀.₅, and is negative where the Fermi level is in that band. It wasn't tried in place of Si or Ge or as an interstitial, where it may lie lower.", "warnings": ["Some of these results are doubtful; see the notes after them."], "dopant_density_in_1e14_per_cm2": 1.88, "segregation_energy_eV": {"from the interior of NiSi₀.₅Ge₀.₅": {"r2SCAN": -1.12, "HSE06": -1.23}}, "electron_barrier_shift_eV": {"r2SCAN": 0.18, "HSE06": 0.21}, "lowest_site_at_the_interface": {"relaxed_in": "r2SCAN", "place": "the second atomic layer of NiSi₀.₅Ge₀.₅", "sort": "in place of Ni", "height_over_the_boundary_A": 2.1, "neighbours": "4 Ge at 2.54 to 2.76 Å, 4 Si at 2.55 to 2.83 Å and 1 Ni at 2.98 Å", "replaces_atom": 105, "moved_off_that_site_A": 0.5, "largest_move_of_another_atom_A": 0.8}, "barriers_eV": {"r2SCAN": {"clean": {"for electrons": 0.35, "for holes": 0.25}, "doped": {"for electrons": 0.53, "for holes": 0.07}}, "HSE06": {"clean": {"for electrons": 0.48, "for holes": 0.44}, "doped": {"for electrons": 0.69, "for holes": 0.23}}}, "at_a_lower_density_in_r2SCAN": {"dopant_density_in_1e14_per_cm2": 0.94, "segregation_energy_eV": {"from the interior of NiSi₀.₅Ge₀.₅": -1.28}, "electron_barrier_shift_eV": 0.1, "neighbours_at_the_interface": "4 Ge at 2.55 to 2.78 Å, 4 Si at 2.56 to 2.89 Å and 2 Ni at 3.00 to 3.14 Å"}, "sites": [{"relaxed_in": "r2SCAN", "place": "the second atomic layer of NiSi₀.₅Ge₀.₅", "sort": "in place of Ni", "height_over_the_boundary_A": 2.1, "neighbours": "2 Ge at 2.53 to 2.56 Å, 5 Si at 2.54 to 2.66 Å and 2 Ni at 2.88 to 3.00 Å", "replaces_atom": 91, "counts_as_the_interface": true, "energy_eV": {"r2SCAN": 0.68}, "electron_barrier_shift_eV": {"r2SCAN": 0.09}}, {"relaxed_in": "r2SCAN", "place": "the second atomic layer of NiSi₀.₅Ge₀.₅", "sort": "in place of Ni", "height_over_the_boundary_A": 2.1, "neighbours": "4 Ge at 2.53 to 2.83 Å, 4 Si at 2.54 to 2.83 Å and 2 Ni at 2.99 to 3.23 Å", "replaces_atom": 105, "moved_off_that_site_A": 0.5, "largest_move_of_another_atom_A": 0.8, "counts_as_the_interface": true, "energy_eV": {"r2SCAN": 0.1, "HSE06": 0.11}, "electron_barrier_shift_eV": {"r2SCAN": 0.17, "HSE06": 0.2}}, {"relaxed_in": "r2SCAN", "place": "the second atomic layer of NiSi₀.₅Ge₀.₅", "sort": "in place of Ni", "height_over_the_boundary_A": 2.1, "neighbours": "4 Ge at 2.54 to 2.76 Å, 4 Si at 2.55 to 2.83 Å and 1 Ni at 2.98 Å", "replaces_atom": 105, "moved_off_that_site_A": 0.5, "largest_move_of_another_atom_A": 0.8, "counts_as_the_interface": true, "energy_eV": {"r2SCAN": 0.0, "HSE06": 0.0}, "electron_barrier_shift_eV": {"r2SCAN": 0.18, "HSE06": 0.21}}, {"relaxed_in": "r2SCAN", "place": "the second atomic layer of NiSi₀.₅Ge₀.₅", "sort": "in place of Ni", "height_over_the_boundary_A": 2.1, "neighbours": "5 Si at 2.53 to 2.67 Å, 2 Ge at 2.54 to 2.55 Å and 2 Ni at 2.87 to 2.99 Å", "replaces_atom": 104, "counts_as_the_interface": true, "energy_eV": {"r2SCAN": 0.67}, "electron_barrier_shift_eV": {"r2SCAN": 0.1}}, {"relaxed_in": "r2SCAN", "place": "the interior of NiSi₀.₅Ge₀.₅", "sort": "in place of Ni", "height_over_the_boundary_A": 8.7, "neighbours": "3 Si at 2.45 to 2.53 Å, 4 Ni at 2.53 to 2.84 Å and 3 Ge at 2.54 to 2.64 Å", "replaces_atom": 116, "counts_as_the_interface": false, "energy_eV": {"r2SCAN": 1.12, "HSE06": 1.23}}, {"relaxed_in": "r2SCAN", "place": "the interior of NiSi₀.₅Ge₀.₅", "sort": "in place of Ni", "height_over_the_boundary_A": 10.2, "neighbours": "3 Si at 2.46 to 2.53 Å, 3 Ge at 2.55 to 2.64 Å and 4 Ni at 2.57 to 2.87 Å", "replaces_atom": 121, "counts_as_the_interface": false, "energy_eV": {"r2SCAN": 1.15}}], "change_in_an_electrons_potential_energy": {"about": "In r²SCAN, with the dopant on that lowest site: the median over the other atoms in slices of 4 Å, against the deep atoms of Si₀.₅Ge₀.₅.", "height_over_the_boundary_A": [-30, -26, -22, -18, -14, -10, -6, -2, 2, 6, 10, 14, 16], "eV": [0.0, 0.0, 0.0, 0.0, 0.0, 0.0, 0.01, 0.04, -0.02, -0.14, -0.17, -0.19, -0.19]}, "structures": {"about": "Cartesian positions in Å, both relaxed in r²SCAN. The doped one has the lowest site at the interface, and began from PET-MAD's relaxed structure. Atoms count from 1.", "cell": [[0.0, 6.7959, 0.0], [-7.8472, 0.0, 0.0], [0.0, 0.0, 61.7188]], "boundary_z": 38.8, "held_atoms": [1, 2, 3, 4, 13, 14, 15, 16, 25, 26, 27, 28, 126, 127, 128, 129, 130, 131, 132, 133, 145, 146, 147, 148, 149, 150, 151, 152], "clean": ["Si -3.906 2.321 8.062", "Ge -1.944 1.154 8.769", "Ge -1.944 5.625 8.037", "Si -3.906 4.532 8.863", "Si -3.904 4.570 11.219", "Ge -1.942 3.422 11.992", "Ge -1.942 1.106 11.210", "Si -3.903 6.789 12.037", "Si -3.902 0.033 14.403", "Ge -1.940 5.692 15.195", "Ge -1.940 3.374 14.430", "Si -3.901 2.250 15.237", "Si -7.829 2.321 8.062", "Ge -5.868 1.154 8.769", "Ge -5.868 5.625 8.037", "Si -7.829 4.532 8.863", "Si -7.827 4.570 11.219", "Ge -5.865 3.422 11.992", "Ge -5.865 1.106 11.210", "Si -7.827 6.789 12.037", "Si -7.825 0.033 14.403", "Ge -5.863 5.692 15.195", "Ge -5.864 3.374 14.430", "Si -7.825 2.250 15.237", "H -3.906 2.386 6.569", "H -1.944 5.560 6.500", "H -7.829 2.386 6.569", "H -5.867 5.560 6.500", "Si -3.900 2.293 17.605", "Ge -1.938 1.160 18.400", "Ge -1.938 5.640 17.634", "Si -3.900 4.512 18.438", "Si -3.898 4.554 20.808", "Ge -1.935 3.423 21.605", "Ge -1.936 1.108 20.837", "Si -3.897 6.775 21.639", "Si -3.896 0.022 24.008", "Ge -1.933 5.687 24.804", "Ge -1.933 3.370 24.044", "Si -3.894 2.240 24.847", "Si -3.891 2.283 27.218", "Ge -1.930 1.147 28.023", "Ge -1.931 5.635 27.240", "Si -3.897 4.510 28.033", "Si -3.898 4.558 30.398", "Ge -1.944 3.420 31.182", "Ge -1.926 1.091 30.467", "Si -3.894 6.763 31.275", "Si -3.888 0.005 33.658", "Ge -1.907 5.667 34.411", "Ge -1.955 3.369 33.606", "Si -3.898 2.238 34.457", "Si -7.823 2.293 17.605", "Ge -5.861 1.160 18.401", "Ge -5.861 5.640 17.634", "Si -7.823 4.512 18.437", "Si -7.821 4.554 20.807", "Ge -5.859 3.422 21.607", "Ge -5.859 1.108 20.838", "Si -7.821 6.775 21.637", "Si -7.820 0.023 24.006", "Ge -5.859 5.688 24.803", "Ge -5.857 3.370 24.046", "Si -7.819 2.240 24.847", "Si -7.817 2.281 27.219", "Ge -5.852 1.153 28.017", "Ge -5.859 5.638 27.238", "Si -7.817 4.505 28.041", "Si -7.816 4.548 30.409", "Ge -5.849 3.424 31.203", "Ge -5.847 1.101 30.457", "Si -7.800 6.758 31.264", "Si -7.788 0.004 33.639", "Ge -5.835 5.655 34.498", "Ge -5.850 3.370 33.639", "Si 0.010 2.257 34.374", "Si -3.887 2.290 36.835", "Ge -1.939 1.128 37.555", "Ge -1.864 5.598 36.844", "Si -3.779 4.477 37.743", "Si -3.250 4.398 40.062", "Ge -1.366 1.008 39.908", "Si -0.017 2.304 36.712", "Ge -5.905 1.178 37.484", "Ge -5.824 5.570 36.982", "Si -7.809 4.441 37.780", "Si -0.032 4.397 40.213", "Ge -6.777 1.083 39.715", "Ni -7.041 1.016 43.625", "Ni -2.861 2.677 43.672", "Ni -1.629 2.956 41.282", "Ni -5.666 0.993 41.605", "Si -1.393 1.013 42.777", "Ge -4.016 2.609 41.501", "Si -7.208 2.757 42.037", "Ge -4.613 1.006 43.746", "Ni -5.162 2.776 45.259", "Ni -1.363 1.008 45.104", "Si -4.884 1.009 46.758", "Ge -7.519 2.696 45.303", "Si -2.892 2.709 45.951", "Ni -6.908 4.399 43.721", "Ni -2.855 6.140 43.669", "Ni -1.629 5.855 41.274", "Ni -5.728 4.419 41.356", "Si -1.311 4.407 43.018", "Ge -4.003 6.200 41.497", "Si -7.222 6.054 42.050", "Ge -4.546 4.410 43.537", "Ni -5.162 6.037 45.263", "Ni -1.386 4.408 45.219", "Si -4.858 4.407 46.818", "Ge -7.516 6.117 45.295", "Si -2.891 6.105 45.949", "Ni -2.613 1.008 47.487", "Ni -6.414 2.699 47.554", "Ge -0.268 1.008 47.418", "Ni -6.165 1.009 51.337", "Ni -2.096 2.706 51.377", "Ni -0.865 2.705 49.052", "Ni -4.913 1.009 49.025", "Si -0.564 1.009 50.609", "Ge -3.216 2.701 49.153", "Si -6.453 2.704 49.809", "Ge -3.811 1.009 51.281", "Ni -1.909 1.009 55.179", "Ni -5.703 2.708 55.219", "Ni -4.457 2.708 52.899", "Ni -0.663 1.009 52.860", "Si -4.171 1.009 54.442", "Ge -6.812 2.708 52.979", "Si -2.195 2.708 53.636", "Ge -7.401 1.009 55.099", "Ni -2.597 4.407 47.527", "Ni -6.414 6.115 47.555", "Ge -0.247 4.408 47.432", "Ni -6.166 4.407 51.332", "Ni -2.096 6.108 51.377", "Ni -0.865 6.108 49.052", "Ni -4.912 4.407 49.046", "Si -0.570 4.407 50.609", "Ge -3.217 6.112 49.153", "Si -6.453 6.110 49.809", "Ge -3.807 4.407 51.290", "Ni -1.909 4.407 55.179", "Ni -5.703 6.106 55.219", "Ni -4.457 6.106 52.899", "Ni -0.663 4.407 52.860", "Si -4.171 4.407 54.442", "Ge -6.812 6.106 52.979", "Si -2.195 6.106 53.636", "Ge -7.401 4.407 55.099"], "doped": ["Si -3.906 2.321 8.046", "Ge -1.944 1.154 8.753", "Ge -1.944 5.625 8.021", "Si -3.906 4.532 8.847", "Si -3.899 4.572 11.203", "Ge -1.936 3.424 11.976", "Ge -1.937 1.108 11.194", "Si -3.898 6.791 12.021", "Si -3.892 0.036 14.388", "Ge -1.930 5.695 15.180", "Ge -1.930 3.377 14.415", "Si -3.891 2.253 15.222", "Si -7.829 2.321 8.046", "Ge -5.868 1.154 8.753", "Ge -5.868 5.625 8.021", "Si -7.829 4.532 8.846", "Si -7.823 4.572 11.202", "Ge -5.860 3.424 11.976", "Ge -5.860 1.108 11.194", "Si -7.821 6.791 12.021", "Si -7.816 0.036 14.388", "Ge -5.853 5.695 15.180", "Ge -5.854 3.377 14.415", "Si -7.815 2.253 15.222", "H -3.906 2.386 6.553", "H -1.944 5.560 6.484", "H -7.829 2.386 6.553", "H -5.867 5.560 6.484", "Si -3.886 2.297 17.590", "Ge -1.924 1.165 18.386", "Ge -1.924 5.644 17.620", "Si -3.885 4.516 18.423", "Si -3.880 4.560 20.794", "Ge -1.917 3.429 21.592", "Ge -1.917 1.114 20.823", "Si -3.878 6.781 21.624", "Si -3.872 0.030 23.994", "Ge -1.910 5.695 24.791", "Ge -1.911 3.378 24.030", "Si -3.869 2.247 24.835", "Si -3.863 2.291 27.207", "Ge -1.903 1.154 28.016", "Ge -1.903 5.644 27.227", "Si -3.868 4.520 28.020", "Si -3.866 4.569 30.384", "Ge -1.907 3.433 31.163", "Ge -1.896 1.098 30.463", "Si -3.873 6.774 31.262", "Si -3.873 0.020 33.645", "Ge -1.889 5.688 34.372", "Ge -1.907 3.385 33.584", "Si -3.843 2.255 34.437", "Si -7.810 2.297 17.590", "Ge -5.847 1.165 18.386", "Ge -5.847 5.645 17.619", "Si -7.808 4.516 18.423", "Si -7.803 4.560 20.794", "Ge -5.840 3.428 21.594", "Ge -5.841 1.114 20.824", "Si -7.802 6.781 21.623", "Si -7.797 0.030 23.991", "Ge -5.835 5.697 24.789", "Ge -5.834 3.377 24.035", "Si -7.797 2.247 24.834", "Si -7.793 2.290 27.206", "Ge -5.827 1.163 28.003", "Ge -5.830 5.648 27.224", "Si -7.787 4.515 28.026", "Si -7.780 4.558 30.393", "Ge -5.814 3.438 31.196", "Ge -5.820 1.116 30.443", "Si -7.764 6.765 31.256", "Si -7.749 0.010 33.634", "Ge -5.803 5.660 34.532", "Ge -5.803 3.387 33.635", "Si 0.056 2.266 34.351", "Si -3.828 2.289 36.810", "Ge -1.871 1.143 37.560", "Ge -1.862 5.636 36.795", "Si -3.724 4.463 37.755", "Si -3.038 4.388 40.067", "Ge -1.135 1.099 39.902", "Si 0.046 2.296 36.684", "Ge -5.827 1.185 37.499", "Ge -5.799 5.577 37.052", "Si -7.849 4.451 37.732", "Si -0.343 4.354 40.131", "Ge -6.577 1.921 39.665", "Ni -7.029 0.927 43.669", "Ni -2.860 2.686 43.729", "Ni -1.672 2.885 41.371", "Ni -5.711 1.009 41.584", "Si -1.380 1.001 42.818", "Ge -3.931 2.523 41.514", "Si -7.341 2.708 42.207", "Ge -4.623 1.001 43.731", "Ni -5.130 2.804 45.235", "Ni -1.358 1.013 45.141", "Si -4.884 1.005 46.734", "Ge -7.487 2.710 45.261", "Si -2.880 2.717 45.973", "Ni -6.934 4.472 43.649", "Ni -2.870 6.139 43.698", "Ni -1.672 5.995 41.278", "Ti -5.726 4.222 40.934", "Si -1.363 4.463 43.003", "Ge -4.003 6.214 41.452", "Si -7.297 6.080 41.927", "Ge -4.578 4.399 43.408", "Ni -5.150 6.013 45.224", "Ni -1.364 4.402 45.212", "Si -4.846 4.410 46.817", "Ge -7.513 6.094 45.335", "Si -2.891 6.099 45.955", "Ni -2.612 1.005 47.487", "Ni -6.399 2.694 47.541", "Ge -0.262 1.009 47.404", "Ni -6.163 1.009 51.335", "Ni -2.096 2.707 51.376", "Ni -0.866 2.700 49.056", "Ni -4.913 1.006 49.011", "Si -0.564 1.009 50.611", "Ge -3.219 2.698 49.152", "Si -6.448 2.702 49.801", "Ge -3.811 1.008 51.282", "Ni -1.909 1.009 55.179", "Ni -5.703 2.708 55.219", "Ni -4.457 2.708 52.899", "Ni -0.663 1.009 52.860", "Si -4.171 1.009 54.442", "Ge -6.812 2.708 52.979", "Si -2.195 2.708 53.637", "Ge -7.401 1.009 55.100", "Ni -2.590 4.411 47.533", "Ni -6.399 6.112 47.552", "Ge -0.238 4.403 47.440", "Ni -6.164 4.406 51.333", "Ni -2.098 6.105 51.377", "Ni -0.864 6.111 49.060", "Ni -4.917 4.406 49.047", "Si -0.568 4.405 50.606", "Ge -3.216 6.113 49.154", "Si -6.451 6.111 49.807", "Ge -3.807 4.406 51.288", "Ni -1.909 4.407 55.179", "Ni -5.703 6.106 55.219", "Ni -4.457 6.106 52.899", "Ni -0.663 4.407 52.860", "Si -4.171 4.407 54.442", "Ge -6.812 6.106 52.979", "Si -2.195 6.106 53.637", "Ge -7.401 4.407 55.100"]}, "notes_on_the_results": {"warnings": ["In r²SCAN the segregation energy from NiSi₀.₅Ge₀.₅ changes by −0.16 eV at the lower density, so the main value isn't a lone dopant's."]}, "run_times": ["r²SCAN relaxation in our DFT code, 16 runs (152 atoms): 324 to 802 s each on 16 vCPUs (AMD EPYC, Intel Xeon).", "search of the dopant's sites with the learned potential PET-MAD (152 atoms): 268 s on 16 vCPUs (AMD EPYC).", "r²SCAN single point in our DFT code, 15 runs (152 atoms): 87 to 627 s each on 16 vCPUs (AMD EPYC, Intel Xeon).", "HSE06 single point in our DFT code, 4 runs (152 atoms): 457 to 688 s each on 60 vCPUs (Intel Xeon).", "HSE06 single point in our DFT code, 4 runs (152 atoms): 202 to 264 s each on 32 vCPUs (AMD EPYC).", "HSE06 single point in our DFT code, 3 runs (152 atoms): 9,810 to 24,577 s each on 60 vCPUs (AMD EPYC, Intel Xeon).", "r²SCAN relaxation in our DFT code, 4 runs (304 atoms): 370 to 932 s each on 32 vCPUs (AMD EPYC).", "r²SCAN single point in our DFT code, 4 runs (304 atoms): 423 to 639 s each on 32 vCPUs (AMD EPYC).", "r²SCAN band edges of a bulk crystal in our DFT code, 2 runs (4 atoms): 8 to 9 s each on 16 vCPUs (AMD EPYC).", "HSE06 band edges of a bulk crystal in our DFT code (4 atoms): 20 s on 16 vCPUs (AMD EPYC)."]}